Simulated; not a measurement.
{"formula": "AlHf4N2S", "space_group": "P-6m2", "property": "relaxed structure and formation energy", "method": {"name": "r²SCAN", "program": "dft", "known_error": "On compounds other than oxides and halides in our tests, it missed measured formation enthalpies by 0.06 eV per atom and volumes by 1.6% on average. Its competing phases and elements may have used any of our builds. Put on one zero, their energies agreed within 0.13 meV per atom in nine of ten, but about one magnetic run in fifty ended in another state."}, "notes": ["A learned potential took the relaxation's first steps, and DFT finished it. No distortion of lower symmetry was looked for, except any that an order of spins or orbitals brings, so the crystal may be unstable against one.", "The values with spin–orbit coupling rest on a further run, with no atom moved. All the others leave it out.", "The hull is built from a list of measured and predicted phases of these elements, in the same method. Most of those were relaxed by a learned potential and then loosely by DFT, which in a few left the potential's cell as it was.", "In our tests the cohesive energies of 22 transition metals missed by 0.4 eV per atom on average, and a compound carries its elements' errors in proportion.", "The states at the Fermi level are averaged over about 0.1 eV.", "A label such as Hf1 counts that element's sites, in the structure's order.", "Our list of phases has no other structure of this formula, so none was compared."], "values": {"formation_energy_eV_per_atom": -1.401, "energy_above_hull_meV_per_atom": 104, "cohesive_energy_eV_per_atom": 6.6, "band_gap_eV": 0.0, "states_at_fermi_level_per_eV_per_atom": 0.31, "unenhanced_sommerfeld_coefficient_mJ_per_K2_per_mol_of_atoms": 0.73, "density_g_per_cm3": 11.09, "volume_Å3_per_atom": 14.99, "magnetic_order": "none", "formation_energy_with_spin_orbit_eV_per_atom": -1.399, "band_gap_with_spin_orbit_eV": 0.0, "states_at_fermi_level_with_spin_orbit_per_eV_per_atom": 0.32, "dimensions_of_bonding": 3, "is_polar": false, "nearest_neighbours_Å": {"Hf–N": 2.24, "Hf–S": 2.61, "Al–Hf": 2.94}, "neighbours": {"Al": "6 Hf at 2.94 Å and 6 Al at 3.25 Å [anticuboctahedron]", "Hf1": "3 N at 2.26 Å, 3 S at 2.61 Å and 10 Hf (3 at 3.11, 6 at 3.25 and 1 at 3.63 Å) [HfN₃S₃ octahedron, angles 77 to 95°]", "Hf2": "3 N at 2.24 Å, 3 Al at 2.94 Å and 9 Hf (3 at 3.11 and 6 at 3.25 Å)", "N": "6 Hf (3 at 2.24 and 3 at 2.26 Å)", "S": "6 Hf at 2.61 Å"}, "lowest_mixture_of_other_formulas": [{"formula": "HfN", "space_group": "P6_3/mmc", "share_of_atoms": 0.417, "formation_energy_eV_per_atom": -1.918, "structure_is_from": "OQMD"}, {"formula": "HfS", "space_group": "P-6m2", "share_of_atoms": 0.25, "formation_energy_eV_per_atom": -1.689, "structure_is_from": "the Materials Project"}, {"formula": "Hf3AlN", "space_group": "Cmcm", "share_of_atoms": 0.208, "formation_energy_eV_per_atom": -1.051, "structure_is_from": "the Materials Project"}, {"formula": "HfAl2", "space_group": "P6_3/mmc", "share_of_atoms": 0.125, "formation_energy_eV_per_atom": -0.512, "structure_is_from": "the Materials Project"}], "energy_above_that_mixture_meV_per_atom": 104}, "structure": {"cell": {"a": 3.249, "c": 13.114}, "sites": [["Al", "1a", 0, 0, 0], ["Hf", "2g", 0, 0, 0.3615], ["Hf", "2h", "1/3", "2/3", 0.1725], ["N", "2i", "2/3", "1/3", 0.2658], ["S", "1d", "1/3", "2/3", 0.5]], "relaxed_in": "r²SCAN", "before_relaxation": {"source": "a calculated one from the Open Quantum Materials Database", "space_group": "P-6m2", "cell": {"a": 3.25, "c": 13.128}, "sites": [["Al", "1a", 0, 0, 0], ["Hf", "2g", 0, 0, 0.3611], ["Hf", "2h", "1/3", "2/3", 0.172], ["N", "2i", "2/3", "1/3", 0.2647], ["S", "1d", "1/3", "2/3", 0.5]]}}, "notes_on_the_results": {"notes": ["Through its 3 N and 3 S, Hf1 shares a face with 1 Hf, edges with 9 Hf, and corners with 9 Hf (Hf–N/S–Hf 138 to 179°). Through its 3 N, Hf2 shares edges with 3 Hf, and corners with 9 Hf (Hf–N–Hf 93 to 179°). That count leaves out Al.", "The formation energy is relative to fcc Al, hcp Hf, N₂ molecules and orthorhombic S₈.", "The HfN in the mixture lies 39 meV per atom below a measured form, which is in space group Fm-3m (COD 1539063).", "No lower state came from starting with parallel spins."]}, "run_times": {"relaxation_and_ground_state": ["The learned potential PET-MAD, first guess at the structure, which DFT may not use (8 atoms): 18 s on 4 vCPUs (AMD EPYC).", "r²SCAN single point, 5 runs (8 atoms): from 9 s (363 k-points, light settings) to 22 s (900 k-points) on 4 vCPUs (AMD EPYC), summing to 74 s.", "r²SCAN relaxation (8 atoms, 432 k-points, 6 steps): 26 s on 4 vCPUs (AMD EPYC).", "r²SCAN relaxation (8 atoms, 900 k-points, 4 steps): 12 s on 16 vCPUs (AMD EPYC).", "r²SCAN single point with band energies (8 atoms, 432 k-points, bands at 150 k-points): 30 s on 4 vCPUs (AMD EPYC).", "r²SCAN single point with density of states (8 atoms, 243 k-points, 1,944-point k-mesh for the density of states): 25 s on 4 vCPUs (AMD EPYC).", "r²SCAN+SOC single point with density of states (8 atoms, 243 k-points, 1,944-point k-mesh for the density of states): 21 s on 16 vCPUs (AMD EPYC).", "Together these used 20 vCPU-minutes."]}}